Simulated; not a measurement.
{"formula": "Ca2SeS", "space_group": "P4/mmm", "property": "relaxed structure and formation energy", "method": {"name": "r²SCAN", "program": "dft", "known_error": "On compounds other than oxides and halides in our tests, it missed measured formation enthalpies by 0.06 eV per atom and volumes by 1.6% on average. Its competing phases and elements may have used any of our builds. Put on one zero, their energies agreed within 0.13 meV per atom in nine of ten, but about one magnetic run in fifty ended in another state."}, "notes": ["A learned potential took the relaxation's first steps, and DFT finished it. No distortion of lower symmetry was looked for, except any that an order of spins or orbitals brings, so the crystal may be unstable against one.", "The hull is built from a list of measured and predicted phases of these elements, in the same method. Most of those were relaxed by a learned potential and then loosely by DFT, which in a few left the potential's cell as it was.", "A label such as Ca1 counts that element's sites, in the structure's order.", "The formation energy is relative to fcc Ca, trigonal Se and orthorhombic S₈.", "The gap in r²SCAN is typically 20 to 30% too narrow, by our tests."], "values": {"formation_energy_eV_per_atom": -2.376, "energy_above_hull_meV_per_atom": 16, "cohesive_energy_eV_per_atom": 4.79, "band_gap_eV": 2.64, "gap_is_direct": true, "least_direct_gap_eV": 2.64, "density_g_per_cm3": 3.22, "volume_Å3_per_atom": 24.64, "magnetic_order": "none", "dimensions_of_bonding": 3, "is_polar": false, "nearest_neighbours_Å": {"Ca–S": 2.91, "Ca–Se": 2.91}, "neighbours": {"Ca1": "2 Se at 2.91 Å and 4 S at 2.91 Å [CaSe₂S₄ octahedron]", "Ca2": "2 S at 2.91 Å and 4 Se at 2.91 Å [CaS₂Se₄ octahedron]", "Se": "6 Ca at 2.91 Å", "S": "6 Ca at 2.91 Å"}, "lowest_mixture_of_other_formulas": [{"formula": "CaS", "space_group": "Fm-3m", "share_of_atoms": 0.5, "formation_energy_eV_per_atom": -2.461, "structure_is_from": "the Materials Project"}, {"formula": "CaSe", "space_group": "Fm-3m", "share_of_atoms": 0.5, "formation_energy_eV_per_atom": -2.324, "structure_is_from": "the Materials Project"}], "energy_above_that_mixture_meV_per_atom": 16}, "structure": {"cell": {"a": 4.115, "c": 5.819}, "sites": [["Ca", "1a", 0, 0, 0], ["Ca", "1d", 0.5, 0.5, 0.5], ["Se", "1b", 0, 0, 0.5], ["S", "1c", 0.5, 0.5, 0]], "relaxed_in": "r²SCAN", "before_relaxation": {"source": "a calculated one from the Alexandria database", "space_group": "P4/mmm", "cell": {"a": 4.132, "c": 5.844}, "sites": [["Ca", "1a", 0, 0, 0], ["Ca", "1d", 0.5, 0.5, 0.5], ["Se", "1b", 0, 0, 0.5], ["S", "1c", 0.5, 0.5, 0]]}}, "notes_on_the_results": {"notes": ["Through its 2 Se and 4 S, Ca1 shares edges with 12 Ca, and corners with 6 Ca (Ca–Se/S–Ca 180°). Through its 4 Se and 2 S, Ca2 shares edges with 12 Ca, and corners with 6 Ca (Ca–S/Se–Ca 180°).", "Another structure of this formula, one from Alexandria in space group R-3m, lies 9 meV per atom below the crystal. That structure has a formation energy of −2.385 eV per atom and 24.6 Å³ per atom, and is listed with 4 atoms in its primitive cell. On its own mesh of k-points, that structure's gap is 2.5 eV in r²SCAN.", "No moments survive from a start with parallel spins.", "The band gap is direct, at Γ."]}, "run_times": {"relaxation_and_ground_state": ["The learned potential PET-MAD, first guess at the structure, which DFT may not use (4 atoms): 13 s on 4 vCPUs (AMD EPYC).", "r²SCAN single point, 2 runs (4 atoms): 5 s (96 k-points, spin-polarised) and 6 s (392 k-points) on 4 vCPUs (AMD EPYC).", "r²SCAN relaxation (4 atoms, 96 k-points, 4 steps): 7 s on 4 vCPUs (AMD EPYC).", "r²SCAN single point with band energies, 2 runs (4 atoms, 96 k-points): 6 s (bands at 13 k-points) and 8 s (bands at 78 k-points) on 4 vCPUs (AMD EPYC).", "Together these used 3.0 vCPU-minutes."]}}